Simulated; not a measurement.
{"material": "A free film of polar orthorhombic (Pca2₁) HfO2 with (011) faces, 8 layers of cations thick, at its crystal's own lattice, with 1 × (O replaced by N on the polarisation's positive face and O replaced by F on its negative one) in the cell", "series": ["A free film of polar orthorhombic (Pca2₁) HfO2 with (011) faces, 8 layers of cations thick, at its crystal's own lattice. What changes is what cancels the polarisation's bound charge.", "A free film of a compound in the phase polar orthorhombic (Pca2₁) with (011) faces, 8 layers of cations thick, at its crystal's own lattice, with 1 × (O replaced by N on the polarisation's positive face and O replaced by F on its negative one) in the cell. What changes is the compound."], "method": "Plane-wave PAW DFT in VASP 6.6.1, with static nuclei and a 600 eV cutoff, on a neutral periodic film of Hf16O30FN with 14 Å of vacuum and a dipole correction. It was cut from the crystal's r²SCAN+rVV10 structure (indexed on a cell of 5.225, 5.015 and 5.038 Å at 90.0°, 90.0° and 90.0°), with a face of 5.225 × 7.108 Å at 90.0°. Energies are on a 2×1 k-mesh that is shifted off Γ. Levels are on a 2×2 one with Γ, which can miss a band's edge, and so are HSE06's energies, as differences from r²SCAN+rVV10's. One-shot HSE06 is HSE06's energy and levels on r²SCAN+rVV10's orbitals, without self-consistency. There is no vibrational energy, substrate or electrode. The learned potential PET-MAD, with an electrostatic term of ours, relaxed 954 arrangements of a face on 1 cut of the crystal, with the inside held, and then 42 whole films. It also relaxed 1 start made from the forms that like films take at another thickness or strain, in a smaller cell or in a like compound. With steps from PET-MAD, r²SCAN+rVV10 relaxed 5 structures, and this is the lowest that keeps the phase. The others ended +0.08, +0.09, +0.15 and +0.25 eV from it. No larger cell was searched, and no other phase unless this film or a like one fell into it. Every atom was free, with no symmetry. The other functionals' values are single points on that structure and on its crystal's. By our own marks, a film keeps its phase if at most a twentieth of its middle layers' bonds break, as few are new, and as vectors they lie within 0.35 Å of the crystal's on average. A bond that moves by over 1.2 Å counts as broken.", "known_errors": ["We have no measured energy for this sort of ending.", "The crystals' ionisation energies in HSE06, one-shot or self-consistent, against 9 from photoemission on oxides and GaN: 7% off on average (our mark is 10%), and 3 are too large in size; the changes between them are 71% off (mark 50%), and 24 of 27 go the right way. This missed our marks.", "A search with twice the effort, from another seed, found a lower form, by over 0.02 J/m², in 3 of 34 films with an ending or moved ions that keep their phase. The largest gain was 0.09 J/m², or 8% of their mean surface energy.", "The records give the forms so found, but a film with no such start may have missed as much.", "In PBEsol, Quantum ESPRESSO's energies for each area differ from VASP's by 1.1% on average, in 82 of our bare films.", "On average over the 348 of our bare HfO2 films that had both, one-shot HSE06 differs from self-consistent HSE06 by 0.3% in the energy for each area, +0.05 eV (+0.6%) in the ionisation energy and +0.13 eV (+2.5%) in the gap.", "Another code, our DFT code, with its own PAW files, puts the polar, antipolar and tetragonal crystals' r²SCAN+rVV10 energies over the monoclinic's within 2.1 meV per cation of VASP's, and within 3.5%."], "doubts": ["Some of these results are doubtful; see the notes after them."], "thickness_at_the_crystal's_density_nm": 1.42, "r²SCAN+rVV10_phase": "Of the 81 bonds that its middle has as cut, it has broken 0, and it has made 1 new. As vectors they lie 0.11 Å from the crystal's. The coordination there is 6.7. So it keeps its phase.", "energies": {"about": "The film's energy over that of its crystal and the gases, for the area of its two faces, so it's their mean. The cell takes up 1 HF and 1 NH3 and gives off 2 H2O, as free molecules at 0 K.", "surface_energy_J_per_m2": {"r²SCAN+rVV10": 2.133, "r²SCAN": 1.874, "PBEsol": 1.728, "LDA": 1.966, "one-shot HSE06": 1.707, "HSE06": 1.7, "spread_as_percent_of_the_main_value": 20}, "the_compound's_usual_phase": "monoclinic (P2₁/c)", "the_film's_energy_over_that_phase's_crystal_and_the_gases_meV_per_cation": {"r²SCAN+rVV10": 662.8, "r²SCAN": 604.7, "PBEsol": 560.7, "LDA": 618.1, "one-shot HSE06": 566.4, "HSE06": 565.2}, "its_own_crystal's_part_of_that_meV_per_cation": {"r²SCAN+rVV10": 44.8, "r²SCAN": 61.7, "PBEsol": 60.0, "LDA": 48.6, "one-shot HSE06": 71.9, "HSE06": 72.4}, "energy_of_the_change_from_the_bare_film_eV": {"for": "each pair of charges", "r²SCAN+rVV10": -0.107, "r²SCAN": -0.064, "PBEsol": -0.117, "LDA": -0.065, "one-shot HSE06": -0.112, "HSE06": -0.105, "methods_agree_on_the_sign": "yes"}}, "r²SCAN+rVV10_stress": {"about": "The film's stress beyond its crystal's, as the mean of its two faces. It's positive where a face would shrink, and x is along the cell's first axis.", "surface_stress_N_per_m": {"xx": -0.43, "yy": 4.42, "xy": -0.22}}, "r²SCAN+rVV10_polarisation": {"the_crystal's_bound_charge_by_formal_charges": "0.91 e on each face of the cell (39 μC/cm²), positive on the bottom", "opposite_charge_of_the_moved_ions_e": 1, "cations'_mean_shift_against_the_anions_along_x_y_and_the_normal_A": {"in_the_crystal": [0.0, 0.204, -0.203], "in_the_film's_middle": [0.006, 0.211, -0.208]}, "about_that_shift": "The film's is the crystal's, plus the mean change in each middle cation's offset from the centre of the 8 anions that are its nearest in the unstrained crystal.", "that_shift_in_the_middle_along_the_crystal's_as_percent_of_it": 103}, "levels_eV": {"the_top's_vacuum_over_the_bottom's": {"r²SCAN+rVV10": 0.18, "r²SCAN": 0.18, "PBEsol": 0.19, "LDA": 0.19, "HSE06": 0.15}, "about_the_edges": "Against the vacuum beside each face. The film's own edges are its last filled and first empty levels, wherever in the film they lie. The crystal's edges are those of the bulk, placed by the mean potential at the middle layers' cations, so they leave out surface states and confinement.", "the_film's_own_edges": {"r²SCAN+rVV10": {"top": {"ionisation_energy": 6.08, "electron_affinity": 2.02}, "bottom": {"ionisation_energy": 5.9, "electron_affinity": 1.84}, "gap": 4.06}, "one-shot HSE06": {"top": {"ionisation_energy": 6.79, "electron_affinity": 1.6}, "bottom": {"ionisation_energy": 6.61, "electron_affinity": 1.42}, "gap": 5.19}, "HSE06": {"top": {"ionisation_energy": 6.68, "electron_affinity": 1.62}, "bottom": {"ionisation_energy": 6.53, "electron_affinity": 1.47}, "gap": 5.05}}, "the_crystal's_edges": {"r²SCAN+rVV10": {"top": {"ionisation_energy": 6.63, "electron_affinity": 1.63}, "bottom": {"ionisation_energy": 6.46, "electron_affinity": 1.45}, "gap": 5.01}, "one-shot HSE06": {"top": {"ionisation_energy": 7.39, "electron_affinity": 1.12}, "bottom": {"ionisation_energy": 7.21, "electron_affinity": 0.94}, "gap": 6.27}, "HSE06": {"top": {"ionisation_energy": 7.32, "electron_affinity": 1.14}, "bottom": {"ionisation_energy": 7.17, "electron_affinity": 0.99}, "gap": 6.18}}, "change_in_the_crystal's_ionisation_energy_from_the_bare_film_as_the_faces'_mean": {"r²SCAN+rVV10": 0.2, "one-shot HSE06": 0.19, "HSE06": 0.19, "methods_agree_on_the_sign": "yes"}}, "r²SCAN+rVV10_structure": {"about": "Coordinations are Hoppe's effective ones, with their weighted bond lengths. An anion's charge is Bader's, with its hydrogens'. A face's anions are those down to 1.2 Å under its outer layer of cations.", "space_group_within_0.05_A": "P1", "its_cut_leaves_two_like_faces": false, "the_crystal": {"coordination": 6.8, "bond_A": 2.131, "bader_charge_e": 2.66, "anions": ["4 O on 3 cations at 2.10 Å, -1.32 e", "4 O on 4 cations at 2.17 Å, -1.34 e"]}, "layers_of_cations_from_the_top": {"coordination": [5.3, 6.8, 6.7, 6.8, 6.7, 6.8, 6.6, 5.2], "bond_A": [2.073, 2.133, 2.129, 2.13, 2.13, 2.137, 2.147, 2.074], "bader_charge_e": [2.61, 2.68, 2.66, 2.66, 2.65, 2.64, 2.61, 2.52]}, "spacings_between_them_A": [1.604, 1.86, 1.74, 1.823, 1.716, 2.001, 1.272], "their_changes_from_the_crystal's_percent": [-9.7, 4.7, -2.1, 2.6, -3.5, 12.6, -28.4], "each_face's_anions_and_any_foreign_ones_inside": {"top": ["1 F on 2 cations at 2.19 Å, -0.78 e", "1 O on 2 cations at 2.02 Å, -1.27 e", "3 O on 3 cations at 2.11 Å, -1.31 e"], "bottom": ["1 O on 2 cations at 1.99 Å, -1.28 e", "3 O on 3 cations at 2.12 Å, -1.32 e"], "inside": ["1 N on 4 cations at 2.13 Å, -1.63 e"]}, "cell_A": [[5.225, 0.0, 0.0], [0.0, 7.108, 0.0], [0.0, 0.0, 27.3]], "fractional_positions": {"O": "0.4318 0.9770 0.7429; 0.2700 0.5007 0.7256; 0.7380 0.4591 0.7158; 0.1299 0.2100 0.6769; 0.2302 0.7540 0.6597; 0.6380 0.1433 0.6570; 0.7286 0.7182 0.6485; 0.3622 0.4648 0.6138; 0.8651 0.3980 0.5955; 0.2641 0.0054 0.5942; 0.7630 0.9646 0.5822; 0.1280 0.7177 0.5479; 0.2347 0.2578 0.5290; 0.6288 0.6431 0.5285; 0.7371 0.2185 0.5182; 0.3722 0.9661 0.4835; 0.2676 0.5111 0.4638; 0.8740 0.8917 0.4629; 0.7620 0.4715 0.4536; 0.1302 0.2218 0.4193; 0.6255 0.1402 0.3989; 0.2419 0.7565 0.3969; 0.7367 0.7192 0.3855; 0.8462 0.3836 0.3417; 0.3065 0.4782 0.3367; 0.7550 0.9752 0.3196; 0.6928 0.6330 0.2750; 0.1843 0.7411 0.2663; 0.2647 0.2518 0.2577; 0.7822 0.2383 0.2571", "F": "0.8839 0.8745 0.7209", "Hf": "0.4583 0.2370 0.7156; 0.5141 0.7212 0.7130; 0.0171 0.4913 0.6627; 0.9668 0.9729 0.6484; 0.4628 0.7389 0.5896; 0.5312 0.2320 0.5852; 0.0325 0.9964 0.5247; 0.9661 0.4784 0.5226; 0.4694 0.2431 0.4597; 0.5344 0.7331 0.4540; 0.0312 0.5034 0.3991; 0.9655 0.9875 0.3889; 0.4691 0.7540 0.3252; 0.5265 0.2329 0.3163; 0.0055 0.4730 0.2779; 0.0440 0.0143 0.2704", "N": "0.2525 0.0186 0.3311"}}, "notes_on_the_results": {"doubts": ["The bare film that its change counts from is only metastable, 0.36 J/m² over one that has left the phase, in r²SCAN+rVV10."]}, "run_times": ["a crystal's r²SCAN+rVV10 relaxation in VASP, with steps from PET-MAD (12 atoms): 430 s on 8 vCPUs (AMD EPYC).", "a search of the faces with the learned potential PET-MAD, 5 runs (48 atoms): 271 to 435 s each on 16 vCPUs (AMD EPYC, Intel Xeon).", "a film's r²SCAN+rVV10 relaxation in VASP, with steps from PET-MAD, 12 runs (48 atoms): 297 to 2,194 s each on 16 vCPUs (AMD EPYC, Intel Xeon).", "relaxations with the learned potential PET-MAD, 3 runs (48 atoms): 25 to 75 s each on 8 vCPUs (AMD EPYC).", "a film's single points in VASP, in r²SCAN+rVV10, r²SCAN, PBEsol and the LDA, with Bader's charges by critic2, 2 runs (48 atoms): 600 to 643 s each on 16 vCPUs (AMD EPYC, Intel Xeon).", "a film's one-shot HSE06 single point in VASP, after one in r²SCAN+rVV10, 2 runs (48 atoms): 485 to 608 s each on 16 vCPUs (AMD EPYC, Intel Xeon).", "a film's HSE06 single point in VASP, after one in r²SCAN+rVV10, 2 runs (48 atoms): 3,170 to 4,595 s each on 32 vCPUs (AMD EPYC, Intel Xeon).", "a crystal's single points in VASP, in r²SCAN+rVV10, r²SCAN, PBEsol and the LDA, with Bader's charges by critic2, 2 runs (12 atoms): 138 to 257 s each on 8 vCPUs (AMD EPYC, Intel Xeon).", "a crystal's one-shot HSE06 single point in VASP, after one in r²SCAN+rVV10, 3 runs (12 atoms): 124 to 135 s each on 8 vCPUs (AMD EPYC, Intel Xeon).", "a crystal's HSE06 single point in VASP, after one in r²SCAN+rVV10, 3 runs (12 atoms): 583 to 711 s each on 32 vCPUs (AMD EPYC).", "a crystal's r²SCAN+rVV10 relaxation in VASP, with steps from PET-MAD (12 atoms): 473 s on 16 vCPUs (AMD EPYC).", "a crystal's single points in VASP, in r²SCAN+rVV10, r²SCAN, PBEsol and the LDA, with Bader's charges by critic2 (12 atoms): 176 s on 16 vCPUs (AMD EPYC).", "a molecule's r²SCAN+rVV10 relaxation in VASP, and its single points in the other functionals, 3 runs (2 to 4 atoms): 344 to 496 s each on 16 vCPUs (AMD EPYC, Intel Xeon)."]}